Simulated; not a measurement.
{"fragment": "Mo(C2H5)Cl4", "formula": "MoC2H5Cl4", "face": "Mo(110)", "about": "Part of a network of reactions for the thermal atomic layer deposition of Mo on itself. The slab was cut from the crystal at rev-vdW-DF2's lattice (a = 3.149 Å), and is 6.7 Å thick, with its lowest 50% of atoms held. In rev-vdW-DF2's tests of this slab with Cl, CO and an adatom, a finer k-mesh than the energies' moved an energy of adsorption by up to 0.03 eV (1.5%), a wider cell (where the site was the same) by 0.02 eV (0.8%), and more held layers by 0.02 eV (0.9%), where the percentages are of those energies' mean size. ", "method": "Plane-wave PAW DFT. rev-vdW-DF2 made the structures and vibrations, from starts that learned potentials proposed, and r²SCAN+rVV10, optB88-vdW and RPBE are single points on those structures. optB88-vdW is close kin to rev-vdW-DF2, so their agreement shows little, and RPBE has no dispersion, so it binds large fragments too weakly. A star marks what is adsorbed. Each fragment is alone in its cell on a clean face, where a film that grows is crowded and rough. Energies are electronic, with no zero-point energy unless they say so. The slab is Mo64, with its lowest 32 atoms held, in a cell of 1.12 nm² by 25 Å, with a dipole correction. Its k-mesh is 2×2 shifted for structures and 3×3 for energies, which are extrapolated from a Gaussian smearing of 0.2 eV. Each energy had a search for lower electronic states. rev-vdW-DF2's also tested for a magnet, and the other methods have spin only where it found one. Free molecules and solids were relaxed in rev-vdW-DF2 too, in cells and meshes of their own, and each method has one cutoff for them and the slab. Atoms count as bonded within 1.22 times the sum of their covalent radii plus 0.1 Å, and hollows of different stacking aren't told apart. Wavenumbers are with the slab held still, so by the reduced mass the stretch of a bond to one of its atoms is too low, by up to about half where that atom is much the lighter.", "search": "The learned potential PET-MAD relaxed 112 starts, which were made by docking it at random sites. It then tried 96 changes to the lowest. Another learned potential relaxed 144 more starts. DFT relaxed 5 of the proposed structures.", "known_errors": ["Against 9 binding energies of H, O and small molecules on Ru, Rh and Ir, derived from measurements, the mean absolute error was 0.33 eV (29% of the mean size) in rev-vdW-DF2, 0.49 (43%) in r²SCAN+rVV10, 0.33 (29%) in optB88-vdW and 0.29 (25%) in RPBE. In rev-vdW-DF2, all of them were too strong. RPBE's error is mostly that of NH₃ and two alkanes, which it binds too weakly or not at all. In rev-vdW-DF2, 7 differences between them of over 0.2 eV (0.61 on average) were 25% off, and 100% had the right sign. So rev-vdW-DF2 missed our pass mark (0.2 eV and 25%, with differences under 50% off and 85% right in sign). Trends between faces are barely tested. No measured case had a halogen, a precursor or a large ligand, or was on Mo or a compound.", "In all 26 whole reactions that were checked against tabulated enthalpies (of metal halides, carbonyls and RuO₄), all four methods put the way from the gaseous precursor to the film too far uphill, by a mean 1.6 to 1.9 eV a molecule (47% to 57% of the mean size). Their spread doesn't show this error, and how it's shared among the steps is unknown.", "A random 75 early fragments were searched again, about three times as hard and from another seed. In rev-vdW-DF2 that found a state over 0.1 eV lower (3% of a mean formation energy) in 6 of them, by at most 0.8 eV. The larger ones among them had had about 50 to 65 starts on PET-MAD, where later ones have 112."], "first_starts_that_became_something_else_on_PET-MAD": {"Mo(C2H5)Cl2* + 2 Cl*": 45, "Mo(C2H5)Cl* + 3 Cl*": 37, "Mo(C2H5)Cl3* + Cl*": 15, "MoCl2* + C2H5* + 2 Cl*": 1}, "run_times": ["a search for a fragment's poses with the learned potential PET-MAD (76 atoms): 643 s on 16 vCPUs (Intel Xeon).", "relaxations with a learned potential, and not DFT (76 atoms): 28 s on one shared H100.", "rev-vdW-DF2 relaxation of a slab, 6 runs (64 to 76 atoms): 29 to 535 s each on 16 vCPUs (AMD EPYC, Intel Xeon).", "rev-vdW-DF2 single point on a slab, with a search for lower electronic states, 2 runs (64 atoms): 20 to 281 s each on 16 vCPUs (AMD EPYC).", "r²SCAN+rVV10 single point on a slab, with a search for lower electronic states (64 atoms): 166 s on 16 vCPUs (AMD EPYC).", "optB88-vdW single point on a slab, with a search for lower electronic states (64 atoms): 41 s on 16 vCPUs (AMD EPYC).", "RPBE single point on a slab, with a search for lower electronic states (64 atoms): 45 s on 16 vCPUs (AMD EPYC)."]}